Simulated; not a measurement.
{"formula": "SrPd4Ga6", "space_group": "P-6m2", "property": "Bader charges", "method": {"name": "r²SCAN, with Bader's analysis of the density", "program": "our DFT code", "known_error": "In our tests on over 100 crystals, our DFT code's and VASP's mean charges of an element differed by 0.01 e in the median, and by about 0.3 e at most, in perchlorates, where our DFT code's match a calculation with all the electrons."}, "notes": ["Sites are numbered by element in the order of the structure's list, and are given only where an element's atoms differ by 0.05 e or more.", "A Bader charge is not an oxidation state: in a salt it's usually smaller, and in an alloy it also counts how the atoms share the space.", "Our own script averages the atoms' charges, and gives any maximum of the density on a bond between two like atoms of a non-metal or metalloid to those atoms.", "Electrons between the atoms, as in an electride, count as an atom's unless the density has a maximum there."], "structure": {"cell": {"a": 7.329, "c": 4.107}, "sites": [["Sr", "1a", 0, 0, 0], ["Pd", "1c", "1/3", "2/3", 0], ["Pd", "3k", 0.7949, 0.2051, 0.5], ["Ga", "3j", 0.5352, 0.4648, 0], ["Ga", "3k", 0.2007, 0.7993, 0.5]], "relaxed_in": "r²SCAN", "starting_structure": "a calculated one from the Alexandria database"}, "values": {"mean_charges_e": {"Sr": 1.4, "Pd": -0.84, "Ga": 0.33}, "charges_of_unlike_sites_e": {"Pd1": -1.02, "Pd2": -0.78, "Ga1": 0.4, "Ga2": 0.25}, "mean_basin_volumes_Å3": {"Sr": 18.2, "Pd": 20.0, "Ga": 15.5}}, "ground_state": {"method": "r²SCAN", "program": "our DFT code", "energy_above_hull_meV_per_atom": 49, "magnetic_order": "none"}, "run_times": {"this_property": ["Our DFT code, r²SCAN single point with Bader charges (11 atoms, 588 k-points): 53 s on 4 vCPUs (AMD EPYC)."]}}